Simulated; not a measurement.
{"formula": "Zn2V2O7", "space_group": "C2/c", "property": "point defect", "of": {"defect": "O vacancy", "site": ["O", "8f", 0.2169, 0.4163, 0.1143]}, "method": {"name": "DD-RSH-CAM supercell at one k-point, with the atoms held where r²SCAN left them after a search in PBEsol, and corrected for its size", "program": "Our DFT code for the hybrid's energies, with VASP 6.6.1 for the search and the defect's orbitals, our DFT code for the band gap and the permittivities, and pydefect 0.10.1 for the correction", "known_error": "Seven anion vacancies' levels were 0.2 eV from measured ones on average. Those checks against measurement, and any on this hybrid's levels in the notes, took its energies from VASP, and weren't repeated with our DFT code's, which are used here."}, "notes": ["Only the nearest neighbours are listed, so longer bonds may be left out.", "The remaining notes are on the crystal's structure and ground state.", "In our tests on thirteen oxides of pentavalent V, the gap in r²SCAN was from 13% narrower than the measured one to 30% wider, and more often wider."], "caution": "Some of these results are doubtful; see the notes after them.", "values": {"host_band_gap_eV": 5.81, "stable_charges": null, "transition_levels": [{"charges": "+2/+1", "above_valence_band_eV": 2.77, "below_conduction_band_eV": 3.04}, {"charges": "+1/-1", "above_valence_band_eV": null, "below_conduction_band_eV": null}]}, "structure": {"cell": {"a": 7.47, "b": 8.262, "c": 10.1, "beta": 111.62}, "sites": [["Zn", "8f", 0.1773, 0.0744, 0.4791], ["V", "8f", 0.2436, 0.255, 0.7936], ["O", "4e", 0, 0.6879, 0.25], ["O", "8f", 0.1108, 0.096, 0.105], ["O", "8f", 0.2156, 0.2703, 0.3618], ["O", "8f", 0.2169, 0.4163, 0.1143]], "relaxed_in": "r²SCAN", "starting_structure": "a calculated one from the Materials Project"}, "ground_state": {"method": "r²SCAN", "program": "our DFT code", "energy_above_hull_meV_per_atom": 0, "magnetic_order": "none"}, "notes_on_the_results": {"notes": ["Charges from +2 to −2 were calculated, in a supercell of 88 atoms whose images lie 10.1 Å apart. There, at one mean-value k-point, away from Γ, VASP relaxed 15 defect structures with PBEsol, and then, with r²SCAN, the best at each charge that the defect held. A relaxation stops, often at its first step in the second functional, once it is predicted to gain under 4 meV more in the first or 8 meV in the second, and that gain is counted. One that runs out of steps may have up to 50 meV left. The size correction (after Kumagai and Oba) uses a static permittivity of 8.7 to 10.6 by axis. Of three sites it is on the one that is lowest in PBEsol at a charge of +2. Its other charges were started only there, and on another site its levels may differ. Of the four sites that O has, only three were calculated.", "VASP then ran DD-RSH-CAM on five of the defect's structures and on the perfect cell, with the atoms held. Those are the states that were stable in r²SCAN or might become so, and the hybrid hasn't tested any other charge. The valence-band top is the perfect cell's highest level, moved by r²SCAN's step from its k-point to the true top, and the gap of 5.8 eV is DD-RSH-CAM's by our DFT code. DD-RSH-CAM's share of exact exchange falls from 100% at short range to 24% at long range, which is the inverse of the crystal's electronic permittivity, and is half way between at 0.4 Å. Where a band edge is made of d levels whose shell isn't full, DD-RSH-CAM's gap can be far too wide: by 1 to 3 eV in the monoxides from MnO to NiO (Liu et al., 2020, J. Phys.: Condens. Matter 32, 015502). In our tests it is 0.7 eV too wide in TiO₂, whose shell is empty, and in LiCoO₂, whose cobalt has no moment, it is 6.5 eV where HSE06 gives 4.2. Our DFT code then ran each of VASP's DD-RSH-CAM supercells again, with its own PAW files, starting from VASP's spins, and sought no other spin. The hybrid's energies and forces, the potentials for its size corrections and the perfect cell's levels are all our DFT code's. VASP's runs give only the shapes and heights of the defect's orbitals, which decide whether a state counts, and the atoms' shares of the spin.", "As the Fermi level rises through the gap, the defect's charge seems to go from +2 to +1, then −1. (+2/+1) lies 2.77 eV above the valence-band top and 3.04 eV below the conduction-band bottom. (+1/−1) isn't settled: at a charge of 0, a further electron may well be held like the one before it, but this method can't show by how much. Whatever that state's energy, the charges +1 and −1 cross 5.50 eV above the valence-band top and 0.31 eV below the conduction-band bottom, so the donor level is at least that deep. The charge of −1 may not be stable at all, since the state at a charge of 0 may lie lower.", "Counting from the valence-band top, the study from r²SCAN's energies, in HSE06's gap of 4.0 eV, has (+2/+1) at 2.40 eV; (+1/0) not settled; (0/−1) not settled. That puts (+2/+1) 1.64 eV below HSE06's conduction-band bottom. That study's energy at a charge of +1 isn't plain r²SCAN's, whose self-interaction tends to spread a carrier. The trapped electron's energy is taken from its orbital, as calculated in the same structure without that carrier. Not all of that study's levels are settled.", "At a charge of +2, one V atom nearby moves 1.1 Å away from the site, and then has 4 O at 1.67 to 1.84 Å. At a charge of +1, with one unpaired electron and 85% of the atoms' spin on one V, one V atom nearby moves 1.1 Å away from the site, and then has 4 O at 1.68 to 1.80 Å. At a charge of −1, with one unpaired electron and 73% of the atoms' spin on one V, its nearest V (at first 1.66 Å away) moves about 0.15 Å inwards, and its nearest Zn (at first 1.94 Å away) moves about 0.5 Å inwards.", "At a charge of −1, DD-RSH-CAM leaves a force of 4.4 eV/Å, net of any in the perfect cell, on an atom, so that state might gain up to some tenths of an eV by relaxing. With self-interaction taken out, the study in r²SCAN traps an electron 1.64 eV from the conduction-band bottom, at a charge of +1. Methods can differ by half an eV or more on such a carrier, even on one structure.", "These further numbers aren't settled. By DD-RSH-CAM's own states, at +2, +1, 0 and −1, (+1/0) lies 0.50 eV inside the conduction band."]}, "run_times": {"this_property": ["Our DFT code, r²SCAN DFPT permittivity and Born charges with their ground state (22 atoms, 48 k-points, further k-points of its own for the field's response): 16 s on 16 vCPUs (AMD EPYC).", "Our DFT code, RPA@r²SCAN dielectric matrix at one q-point with its ground state (22 atoms, 3 k-points, 1,209 empty bands, 150 eV screening cutoff): 27 s on 16 vCPUs (AMD EPYC).", "Our DFT code, DD-RSH-CAM single point (22 atoms, 30 k-points): 93 s on 16 vCPUs (AMD EPYC).", "Our DFT code, DD-RSH-CAM's screened stand-in single point with band energies (22 atoms, 30 k-points, bands at 2 k-points): 1.9 min on 16 vCPUs (AMD EPYC).", "Our DFT code, r²SCAN single point (22 atoms, 30 k-points): 11 s on 4 vCPUs (AMD EPYC).", "Our DFT code, HSE06 single point with band energies (22 atoms, 30 k-points, bands at 2 k-points): 1.9 min on 16 vCPUs (AMD EPYC).", "Our DFT code, r²SCAN single point with band energies (22 atoms, 75 k-points, bands at 4 k-points): 13 s on 4 vCPUs (AMD EPYC).", "Our DFT code, r²SCAN DFPT Γ-point phonons, permittivity and Born charges with their ground state (22 atoms, 48 k-points, further k-points of its own for the field's response): 45 s on 16 vCPUs (AMD EPYC).", "pydefect, finite-size charge corrections, 29 runs: 2 to 4 s each on 4 vCPUs, summing to 74 s.", "Our DFT code, DD-RSH-CAM single point of a supercell, 6 runs (1 k-point): from 2.7 min to 17 min (both of those: 87 atoms) on 4 vCPUs (Intel Xeon), summing to 76 min.", "Its runs, timed or not, include those on the perfect crystal, and the semilocal search for the defect's structures."]}}